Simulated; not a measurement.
{"formula": "Na2ZnSiO4", "space_group": "Pc", "property": "phonon spectrum", "method": {"name": "harmonic phonons by finite displacements in r²SCAN", "program": "The DFT code for the forces and phonopy 4.13 for the interpolation, with our own scripts for the force constants and sums", "known_error": "In our tests of r²SCAN on insulators without moments, the highest optical frequency at Γ, without any longitudinal shift, was typically 1.3% from the measured one (91 crystals) and the entropy at 298 K 1.2% (62), with nine in ten within about 6 and 4%, but one soft polar mode was 30% too low."}, "notes": ["The force constants are from frozen waves at 8 distinct wavevectors, on a superlattice that is at least 10 Å across.", "The LO–TO splitting is from Born charges and ε∞ found by perturbation theory with r²SCAN.", "The optical frequencies at Γ are without the shift of the longitudinal modes.", "The sums over the modes are given whether or not the crystal survives to each temperature, and leave out anharmonicity and thermal expansion.", "An instability between the calculated wavevectors could be missed, as could a weak one to a uniform strain.", "The Debye temperature is that of a Debye spectrum with the same mean frequency, and can lie far from the usual one, which rests on the sound waves.", "The dispersion's lines are in the reciprocal axes of the conventional cell, and run from Γ up to the wave that doubles the primitive cell. A point with * is interpolated, which is least sure for the lowest branches, and can make a real mode imaginary. At ζ = 0 the longitudinal modes have their shift for that direction.", "Wavevectors q are in the reciprocal axes of the conventional cell.", "The remaining notes are on the crystal's structure and ground state.", "The gap in r²SCAN is typically 20 to 30% too narrow, by our tests."], "values": {"has_imaginary_modes": false, "highest_frequency_cm-1": 988, "optical_frequencies_at_gamma_cm-1": [100, 105, 121, 148, 153, 165, 173, 174, 184, 185, 194, 201, 209, 215, 226, 250, 253, 255, 264, 266, 289, 300, 309, 333, 335, 357, 365, 384, 394, 464, 467, 510, 512, 540, 544, 556, 583, 847, 851, 872, 885, 887, 894, 902, 959], "highest_longitudinal_frequency_at_gamma_cm-1": 988, "frequencies_at_zone_boundary_cm-1": {"q = (1/2, 0, 0)": [54, 68, 84, 88, 106, 113, 127, 135, 140, 160, 164, 183, 199, 209, 217, 227, 227, 230, 244, 250, 264, 266, 270, 278, 308, 312, 322, 337, 368, 374, 385, 394, 464, 474, 512, 520, 546, 553, 568, 580, 846, 853, 877, 877, 903, 903, 962, 969], "q = (1/2, 0, 1/2)": [66, 66, 85, 85, 99, 99, 117, 117, 151, 151, 171, 171, 198, 198, 206, 206, 224, 224, 256, 256, 271, 271, 291, 291, 315, 315, 332, 332, 368, 368, 391, 391, 468, 468, 514, 514, 553, 553, 570, 570, 851, 851, 879, 879, 903, 903, 966, 966], "q = (0, 1/2, 0)": [68, 73, 84, 86, 99, 122, 129, 132, 157, 165, 170, 178, 191, 195, 204, 216, 222, 231, 253, 255, 258, 266, 268, 285, 315, 327, 336, 344, 360, 362, 387, 394, 464, 475, 513, 515, 543, 550, 565, 579, 846, 851, 885, 889, 897, 898, 943, 985], "q = (0, 1/2, 1/2)": [74, 74, 86, 86, 121, 121, 141, 141, 153, 153, 181, 181, 203, 203, 221, 221, 232, 232, 243, 243, 258, 258, 272, 272, 308, 308, 338, 338, 360, 360, 390, 390, 468, 468, 519, 519, 543, 543, 576, 576, 848, 848, 883, 883, 896, 896, 967, 967], "q = (1/2, 1/2, 1/2)": [74, 74, 84, 84, 113, 113, 139, 139, 141, 141, 162, 162, 186, 186, 196, 196, 235, 235, 255, 255, 265, 265, 274, 274, 317, 317, 344, 344, 370, 370, 401, 401, 470, 470, 516, 516, 549, 549, 568, 568, 847, 847, 895, 895, 901, 901, 964, 964], "q = (1/2, 1/2, 0)": [81, 86, 97, 100, 111, 129, 137, 141, 145, 148, 163, 163, 184, 189, 202, 210, 222, 231, 253, 253, 261, 272, 273, 278, 308, 314, 335, 350, 369, 370, 395, 399, 454, 481, 509, 526, 544, 545, 568, 576, 847, 849, 895, 900, 903, 905, 954, 963], "q = (0, 0, 1/2)": [86, 86, 88, 88, 127, 127, 138, 138, 165, 165, 185, 185, 203, 203, 209, 209, 223, 223, 234, 234, 251, 251, 272, 272, 306, 306, 347, 347, 367, 367, 391, 391, 466, 466, 513, 513, 542, 542, 586, 586, 849, 849, 877, 877, 897, 897, 970, 970]}, "dispersion_cm-1": {"(ζ, 0, 0)": {"ζ = 0": [0, 0, 0, 100, 106, 121, 148, 153, 165, 173, 174, 184, 185, 198, 201, 209, 215, 227, 253, 255, 264, 264, 289, 291, 300, 313, 335, 349, 363, 365, 384, 395, 464, 470, 510, 512, 544, 549, 576, 583, 847, 851, 873, 885, 887, 903, 959, 982], "ζ = 1/4*": [57, 60, 92, 95, 103, 114, 133, 143, 147, 155, 169, 173, 191, 198, 209, 215, 226, 235, 252, 253, 262, 267, 274, 290, 305, 313, 337, 343, 366, 367, 390, 390, 465, 471, 510, 515, 546, 548, 576, 579, 848, 850, 875, 881, 896, 907, 958, 976], "ζ = 1/2": [54, 68, 84, 88, 106, 113, 127, 135, 140, 160, 164, 183, 199, 209, 217, 227, 227, 230, 244, 250, 264, 266, 270, 278, 308, 312, 322, 337, 368, 374, 385, 394, 464, 474, 512, 520, 546, 553, 568, 580, 846, 853, 877, 877, 903, 903, 962, 969]}, "(0, ζ, 0)": {"ζ = 0": [0, 0, 0, 100, 105, 121, 148, 153, 165, 173, 174, 184, 185, 194, 201, 209, 222, 226, 250, 255, 257, 266, 272, 289, 309, 333, 333, 354, 357, 366, 385, 394, 467, 479, 510, 516, 540, 554, 556, 584, 847, 851, 872, 887, 894, 902, 948, 988], "ζ = 1/4*": [41, 55, 76, 102, 110, 124, 136, 142, 150, 160, 169, 178, 178, 193, 203, 208, 231, 243, 251, 253, 259, 265, 271, 286, 311, 333, 339, 342, 359, 364, 386, 394, 466, 477, 511, 515, 541, 552, 560, 582, 846, 851, 879, 888, 896, 900, 946, 987], "ζ = 1/2": [68, 73, 84, 86, 99, 122, 129, 132, 157, 165, 170, 178, 191, 195, 204, 216, 222, 231, 253, 255, 258, 266, 268, 285, 315, 327, 336, 344, 360, 362, 387, 394, 464, 475, 513, 515, 543, 550, 565, 579, 846, 851, 885, 889, 897, 898, 943, 985]}, "(0, 0, ζ)": {"ζ = 0": [0, 0, 0, 100, 105, 121, 148, 153, 165, 173, 174, 184, 185, 194, 201, 209, 215, 227, 253, 253, 258, 264, 281, 289, 300, 309, 335, 347, 365, 375, 384, 395, 464, 467, 511, 512, 541, 544, 583, 587, 847, 852, 874, 885, 890, 903, 959, 978], "ζ = 1/4*": [45, 46, 72, 107, 108, 134, 138, 152, 162, 166, 175, 189, 191, 198, 201, 212, 222, 223, 246, 249, 255, 257, 272, 281, 304, 308, 340, 349, 367, 370, 386, 395, 465, 467, 512, 513, 541, 543, 584, 587, 848, 852, 874, 882, 892, 902, 962, 976], "ζ = 1/2": [86, 86, 88, 88, 127, 127, 138, 138, 165, 165, 185, 185, 203, 203, 209, 209, 223, 223, 234, 234, 251, 251, 272, 272, 306, 306, 347, 347, 367, 367, 391, 391, 466, 466, 513, 513, 542, 542, 586, 586, 849, 849, 877, 877, 897, 897, 970, 970]}}, "density_of_states": {"bin_width_cm-1": 50, "percent_of_modes": [0, 8, 10, 11, 10, 10, 8, 8, 0, 4, 8, 5, 0, 0, 0, 0, 3, 7, 3, 4]}, "mean_frequency_cm-1": 386, "mean_frequency_by_element_cm-1": {"Na": 208, "Zn": 191, "Si": 582, "O": 475}, "debye_temperature_of_the_mean_frequency_K": 741, "widest_gap_cm-1": 258, "branch_groups": [{"branches": 30, "range_cm-1": [0, 375], "kinetic_energy_percent": {"Na": 39, "O": 35, "Zn": 19}}, {"branches": 2, "range_cm-1": [384, 401], "kinetic_energy_percent": {"O": 88}}, {"branches": 2, "range_cm-1": [454, 481], "kinetic_energy_percent": {"O": 89}}, {"branches": 2, "range_cm-1": [509, 526], "kinetic_energy_percent": {"O": 75, "Si": 20}}, {"branches": 4, "range_cm-1": [540, 588], "kinetic_energy_percent": {"O": 78, "Si": 18}}, {"branches": 2, "range_cm-1": [846, 853], "kinetic_energy_percent": {"O": 97}}, {"branches": 4, "range_cm-1": [872, 910], "kinetic_energy_percent": {"O": 58, "Si": 42}}, {"branches": 2, "range_cm-1": [943, 988], "kinetic_energy_percent": {"O": 59, "Si": 40}}], "zero_point_energy_meV_per_atom": 71.8, "vibrational_free_energy_meV_per_atom": {"50 K": 72, "100 K": 70, "200 K": 61, "298 K": 44, "600 K": -43, "1000 K": -212}, "vibrational_entropy_J_per_K_mol_atoms": {"50 K": 1.3, "100 K": 5.1, "200 K": 13.1, "298 K": 19.8, "600 K": 34.3, "1000 K": 46.3}, "isochoric_heat_capacity_J_per_K_mol_atoms": {"50 K": 3.0, "100 K": 8.2, "200 K": 14.9, "298 K": 18.5, "600 K": 22.7, "1000 K": 24.0}, "isochoric_specific_heat_at_298_K_J_per_g_K": 0.726, "mean_on_site_force_constant_N_per_m": {"Na": 67, "Zn": 192, "Si": 720, "O": 279}, "rms_displacement_along_one_axis_at_298_K_Å": {"Na": 0.118, "Zn": 0.089, "Si": 0.077, "O": 0.103}, "rms_displacement_along_one_axis_at_0_K_Å": {"Na": 0.065, "Zn": 0.043, "Si": 0.042, "O": 0.059}, "rms_displacement_by_axis_at_298_K_Å": {"Na": {"a": 0.128, "b": 0.121, "c": 0.114}, "Zn": {"a": 0.092, "b": 0.089, "c": 0.088}, "Si": {"a": 0.078, "b": 0.077, "c": 0.076}, "O": {"a": 0.107, "b": 0.106, "c": 0.099}}}, "structure": {"cell": {"a": 5.234, "b": 5.447, "c": 8.751, "beta": 126.93}, "sites": [["Na", "2a", 0, 0.1836, 0], ["Na", "2a", 0.2597, 0.3223, 0.7552], ["Zn", "2a", 0.496, 0.188, 0.5058], ["Si", "2a", 0.7392, 0.3128, 0.2532], ["O", "2a", 0.0711, 0.2092, 0.4471], ["O", "2a", 0.4563, 0.2896, 0.28], ["O", "2a", 0.6291, 0.1584, 0.0613], ["O", "2a", 0.7904, 0.3976, 0.7258]], "relaxed_in": "r²SCAN", "starting_structure": "a measured one from the Crystallography Open Database"}, "ground_state": {"method": "r²SCAN", "program": "dft", "energy_above_hull_meV_per_atom": 0, "magnetic_order": "none"}, "notes_on_the_results": {"notes": ["The zone's boundary is listed only where a wave doubles the cell. The softest mode there has 41% of its kinetic energy on O, 36% on Na and 22% on Zn."]}, "run_times": {"this_property": ["r²SCAN single point, 49 runs (16 atoms, 64 k-points): 14 to 18 s each on 4 vCPUs (AMD EPYC), summing to 13 min.", "r²SCAN single point, 168 runs (32 atoms, 32 k-points): 6 to 19 s each on 16 vCPUs, summing to 32 min.", "r²SCAN DFPT permittivity and Born charges with their ground state (16 atoms, 54 k-points, further k-points of its own for the field's response): 32 s on 4 vCPUs (Intel Xeon 6975P-C).", "phonopy, phonon spectrum and thermal properties from given force constants (16 atoms): 6 s on 4 vCPUs (AMD EPYC).", "phonopy, phonon density of states from given force constants (16 atoms): 4 s on 4 vCPUs (AMD EPYC).", "phonopy, phonon dispersion from given force constants (16 atoms): 2 s on 4 vCPUs (AMD EPYC).", "Together these used 9.5 vCPU-hours."]}}